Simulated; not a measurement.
{"formula": "Mn3Cr2Te8", "space_group": "P-3m1", "property": "magnetocrystalline anisotropy and orbital moments", "method": {"name": "r²SCAN with spin–orbit coupling, in the projected form, by second variation, summed by tetrahedra, without the spins' canting", "program": "dft", "known_error": "On 20 ferromagnetic metals in our tests, given their measured structures and orders, it had the measured easy direction for 16 and the anisotropy constant within a factor of two for 10, but another order can reverse its sign. r²SCAN has no unique form for spins that can tilt. On 60 random magnets with small cells, in the DFT code but with smearing, older PAW data and coarser k-meshes, the spin–orbit part in its multicollinear form, which we trust less, differed from the projected form's by a median of 21%, and had the other sign for 6."}, "notes": ["The anisotropy field is 2K/M, the magnetic hardness is √(K/μ₀M²), and the bound on the energy product is for a coercivity as large as that field.", "The anisotropy is for 0 K, and includes the dipolar energy. We haven't tested the orbital moments against measurements.", "An element's sites are numbered as they come in the structure.", "The remaining notes are on the crystal's structure and ground state.", "r²SCAN+rVV10 can give a metal moments that are too large, or that the real one lacks, and can choose the wrong order."], "structure": {"cell": {"a": 7.948, "c": 6.199}, "sites": [["Mn", "3e", 0.5, 0, 0], ["Cr", "1a", 0, 0, 0], ["Cr", "1b", 0, 0, 0.5], ["Te", "2d", "1/3", "2/3", 0.2356], ["Te", "6i", 0.1654, 0.8346, 0.7499]], "relaxed_in": "r²SCAN+rVV10", "starting_structure": "a calculated one, made by putting other elements into a structure from the Materials Project or the Crystallography Open Database and relaxing it with the learned potential PET-OMat"}, "values": {"anisotropy_constant_MJ_per_m3": 2.89, "anisotropy_energy_meV_per_magnetic_atom": 1.2, "easy_axis": "c", "direction_is_clear_of_the_k_point_error": true, "anisotropy_field_T": 12, "magnetic_hardness_parameter": 3.24, "bound_on_the_energy_product_kJ_per_m3": 69, "spin_magnetisation_T": 0.59, "orbital_moments_μB": {"spins along c": {"Mn": 0.049, "Cr1": 0.026, "Cr2": 0.009, "Te1": 0.045, "Te2": 0.039}, "spins along a": {"Mn": 0.047, "Cr1": 0.022, "Cr2": 0.025, "Te1": 0.039, "Te2": 0.038}}}, "ground_state": {"method": "r²SCAN+rVV10", "program": "dft", "energy_above_hull_meV_per_atom": 10, "magnetic_order": "ferromagnetic"}, "notes_on_the_results": {"notes": ["Spin–orbit coupling is added to the collinear state by second variation. In r²SCAN the spin moments within atomic spheres are Mn 3.94, Cr1 3.20, Cr2 3.42, Te1 −0.18, Te2 −0.20 μB. The magnetic atoms are taken to be those of Mn, Cr1 and Cr2.", "The easy axis is c. Spins at right angles to it, along a, cost 1.22 meV per magnetic atom more, so K = 2.89 MJ/m³, to within about 0.08 from the k-points and how they are summed.", "In meV per magnetic atom, the energy along a less that along c is made of +1.24 from spin–orbit coupling in second variation with smearing, +0.00 from removing the smearing and −0.01 from the dipolar fields between the atoms (without a sample's shape). Half the change in each element's spin–orbit energy is Mn +0.04, Cr −0.01, Te +0.97. That splits what two elements cause together equally between them, and would add up to the first part if second order were exact.", "Orbital moments are means over a site's atoms, projected on orthogonalised (Löwdin) atomic orbitals, in second variation, and positive where parallel to the atom's spin.", "The dipolar part is summed over the spin density of the run without spin–orbit coupling. It leaves out each atom's field on itself, taking an atom to be all the points that lie nearest to it.", "In its projected form, r²SCAN sees the spin density only along the direction that is being tested, so a tilt of the spins away from that direction has no exchange field. Symmetry lets the spins cant when they lie along some of these directions. The projected form leaves out the energy of that canting, which can exceed the whole anisotropy, and reverse its sign.", "The finest k-mesh has 4,050 points. The directions' energies are summed on it by tetrahedra, which have no smearing but converge more slowly with the k-mesh. The density, the spin and orbital moments and the elements' shares have a Gaussian smearing of 0.1 eV. The PAW data and the cutoff, of 528 eV, are the defaults of the DFT code."]}, "run_times": {"this_property": ["r²SCAN single point (13 atoms, 150 k-points, spin-polarised): 29 s on 8 vCPUs (Intel Xeon).", "NumPy and SciPy, dipolar sum over the spin density: 8 s on 8 vCPUs (Intel Xeon).", "r²SCAN single point with force-theorem magnetic anisotropy, continued from the converged state, 2 runs (13 atoms, 150 k-points, spin-polarised): 4.0 min (1,200-point k-mesh for the non-self-consistent bands) and 8.4 min (4,050-point k-mesh for the non-self-consistent bands) on 8 vCPUs (Intel Xeon).", "Together these used 1.7 vCPU-hours."]}}